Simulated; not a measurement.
{"formula": "C20H13ClO2S", "space_group": "P-1", "property": "band gap", "method": {"name": "HSE06, without phonons or spin–orbit coupling, but for the values that name the coupling", "program": "dft", "known_error": ""}, "notes": ["HSE06's band edges were sought on its k-mesh, at points where the ground state's bands lie at or near their edges, and where its own levels pointed to a narrower gap. So a place that symmetry doesn't fix is usually taken from those bands, and is only rough.", "Coordinates of k are in the reciprocal axes of the conventional cell."], "structure": {"cell": {"a": 8.154, "b": 9.145, "c": 11.118, "alpha": 74.53, "beta": 84.31, "gamma": 70.95}, "sites": [["C", "2i", -0.009, 0.4919, 0.1948], ["C", "2i", 0.0268, 0.0554, 0.6896], ["C", "2i", 0.0575, 0.4301, 0.7099], ["C", "2i", 0.0737, 0.805, 0.2804], ["C", "2i", 0.1375, 0.5326, 0.8636], ["C", "2i", 0.1087, 0.0161, 0.1338], ["C", "2i", 0.1476, 0.0171, 0.5894], ["C", "2i", 0.162, 0.1347, 0.4822], ["C", "2i", 0.1617, 0.8488, 0.1649], ["C", "2i", 0.17, 0.1069, 0.0306], ["C", "2i", 0.229, 0.3815, 0.6686], ["C", "2i", 0.2522, 0.8587, 0.5984], ["C", "2i", 0.2793, 0.0955, 0.3882], ["C", "2i", 0.3098, 0.481, 0.8257], ["C", "2i", 0.2785, 0.7666, 0.0862], ["C", "2i", 0.2887, 0.0249, 0.954], ["C", "2i", 0.3558, 0.407, 0.7275], ["C", "2i", 0.3394, 0.8581, 0.9824], ["C", "2i", 0.3697, 0.8202, 0.5039], ["C", "2i", 0.3842, 0.9387, 0.3985], ["H", "2i", 0.0793, 0.2571, 0.4707], ["H", "2i", 0.1039, 0.5934, 0.9382], ["H", "2i", 0.1268, 0.4511, 0.1682], ["H", "2i", 0.1304, 0.2359, 1.0097], ["H", "2i", 0.2628, 0.3251, 0.5913], ["H", "2i", 0.2418, 0.7664, 0.6801], ["H", "2i", 0.289, 0.1886, 0.3068], ["H", "2i", 0.3211, 0.6378, 0.1067], ["H", "2i", 0.3427, 0.0899, 0.8726], ["H", "2i", 0.4078, 0.5028, 0.8707], ["H", "2i", 0.4517, 0.6973, 0.5148], ["H", "2i", 0.477, 0.91, 0.3247], ["H", "2i", 0.49, 0.373, 0.6962], ["O", "2i", -0.0072, 0.0733, 0.22], ["O", "2i", 0.2772, 0.5069, 0.3295], ["S", "2i", 0.1042, 0.605, 0.3674], ["Cl", "2i", 0.5119, 0.2375, 0.1175]], "relaxed_in": "r²SCAN+rVV10", "starting_structure": "a measured one from the Crystallography Open Database"}, "values": {"band_gap_eV": 3.36, "gap_type": "indirect", "valence_top_at": "near k = (0.35, −0.02, 0.04)", "conduction_bottom_at": "near k = (0, 0.25, 0.5)", "least_direct_gap_eV": 3.42, "least_direct_gap_at": "near k = (0.32, 0.02, −0.03)", "band_gap_with_spin_orbit_eV": 3.36}, "ground_state": {"method": "r²SCAN+rVV10", "program": "dft", "energy_above_hull_meV_per_atom": 246, "band_gap_eV": 2.71, "magnetic_order": "none"}, "notes_on_the_results": {"notes": ["Spin–orbit coupling doesn't change the gap in r²SCAN on this structure, and so is taken not to change HSE06's.", "The remaining notes are on the crystal's structure and ground state.", "Its volume ends 6% smaller than in the measured structure from which it began. The calculation leaves out thermal and zero-point expansion."]}, "run_times": {"this_property": ["HSE06 single point with band energies (74 atoms, 12 k-points, bands at 9 k-points): 99 s on 32 vCPUs (Intel Xeon).", "r²SCAN single point, 2 runs (74 atoms): 11 s (18 k-points) and 20 s (60 k-points) on 16 vCPUs (AMD EPYC).", "r²SCAN single point with band energies, 3 runs (74 atoms, 18 k-points): from 34 s (bands at 30 k-points) to 57 s (bands at 46 k-points) on 16 vCPUs, summing to 2.2 min.", "r²SCAN+SOC single point with band energies (74 atoms, 18 k-points, with a search for the band edges over many further k-points): 65 s on 16 vCPUs (Intel Xeon).", "Together these used 1.9 vCPU-hours.", "Of these, the runs added for a study of the band edges with spin–orbit coupling (methods run: r²SCAN, r²SCAN+SOC) used 61 vCPU-minutes.", "A calculation may also rest on runs that weren't added for it."]}}